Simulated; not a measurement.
{"formula": "AgMn2Se4", "space_group": "P2/m", "property": "Bader charges", "method": {"name": "r²SCAN, with Bader's analysis of the density", "program": "our DFT code", "known_error": "In our tests on over 100 crystals, our DFT code's and VASP's mean charges of an element differed by 0.01 e in the median, and by about 0.3 e at most, in perchlorates, where our DFT code's match a calculation with all the electrons."}, "notes": ["A Bader charge is not an oxidation state: in a salt it's usually smaller, and in an alloy it also counts how the atoms share the space.", "Our own script averages the atoms' charges, and gives any maximum of the density on a bond between two like atoms of a non-metal or metalloid to those atoms.", "Electrons between the atoms, as in an electride, count as an atom's unless the density has a maximum there.", "The remaining notes are on the crystal's structure and ground state.", "Without a U, r²SCAN can turn an insulating sulfide or selenide with moments into a metal, as r²SCAN did GaV₄S₈ in our tests, though most such metals had no gap in HSE06 either.", "r²SCAN can give a metal moments that are too large, or that the real one lacks, and can choose the wrong order."], "values": {"mean_charges_e": {"Ag": 0.43, "Mn": 1.18, "Se": -0.7}, "mean_basin_volumes_Å3": {"Ag": 19.0, "Mn": 10.8, "Se": 28.0}}, "structure": {"cell": {"a": 6.356, "b": 3.699, "c": 6.489, "beta": 91.78}, "sites": [["Ag", "1a", 0, 0, 0], ["Mn", "1c", 0, 0, 0.5], ["Mn", "1h", 0.5, 0.5, 0.5], ["Se", "2m", 0.3264, 0, 0.2877], ["Se", "2n", 0.1732, 0.5, 0.7233]], "relaxed_in": "r²SCAN", "starting_structure": "a calculated one from the Alexandria database"}, "ground_state": {"method": "r²SCAN", "program": "our DFT code", "energy_above_hull_meV_per_atom": 21, "magnetic_order": "ferromagnetic"}, "notes_on_the_results": {"notes": ["The remaining notes are on the crystal's structure and ground state.", "The crystal lies 21 meV per atom above another structure of this formula, one from Alexandria in space group Fd-3m."]}, "run_times": {"this_property": ["Our DFT code, r²SCAN single point with Bader charges (7 atoms, 560 k-points, spin-polarised): 60 s on 16 vCPUs (Intel Xeon)."]}}